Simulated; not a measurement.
{"formula": "Ti2AlN", "space_group": "P6_3/mmc", "property": "the elastic constants, and the bulk, shear and Young's moduli", "method": {"name": "small strains, starting from the crystal as relaxed in BEEF-vdW", "program": "VASP 6.6.1", "run_in": "BEEF-vdW", "as_run": ["VASP strained the relaxed crystal, in BEEF-vdW."], "in_general": "The cell is strained slightly along each independent direction, its atoms are relaxed, and the elastic constants are read from the stresses, in the ground state's own method and magnetic order. The moduli are Hill's means for a dense polycrystal at 0 K. They say how a perfect crystal gives at first, and nothing of when it yields or breaks. Our DFT code, VASP or ABINIT gives the forces and stresses, and our own scripts fit the constants to them. Outside our DFT code they also relax the atoms, and they correct VASP's stress for its cutoff."}, "notes": ["VASP strained the relaxed crystal, in BEEF-vdW."], "structure": {"cell": {"a": 2.991, "c": 13.645}, "sites": [["Ti", "4f", "1/3", "2/3", 0.5858], ["Al", "2c", "1/3", "2/3", 0.25], ["N", "2a", 0, 0, 0]], "relaxed_in": "BEEF-vdW", "starting_structure": "a calculated one from the Materials Project"}, "values": {"bulk_modulus_in_GPa": 157, "shear_modulus_in_GPa": 119, "Young's_modulus_in_GPa": 285}, "notes_on_the_results": {"notes": ["Elastic constants in GPa (atoms relaxed under strains of about 2%, x along a and y in the plane of a and b): C₁₁ = 311, C₁₂ = 68.5, C₁₃ = 90.8, C₃₃ = 291, C₄₄ = 128.", "A polycrystal, by Hill's mean: bulk modulus 157 GPa, shear modulus 119 GPa, Young's modulus 285 GPa, Poisson's ratio 0.20."]}, "run_times": {"this_calculation": ["The learned potential PET-OMat, finite-difference Hessian to precondition DFT's relaxation, 4 runs (8 atoms): 9 to 10 s each on 4 vCPUs (Intel Xeon), summing to 37 s.", "VASP, BEEF-vdW relaxation in a fixed cell for the elastic constants, 4 runs (8 atoms, 2,645 k-points, 3 steps): 7.0 to 25 min each on 16 vCPUs (AMD EPYC), summing to 72 min.", "Together these used 19 vCPU-hours."]}}